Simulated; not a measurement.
{"compound": "Co2(C8H12O)(CO)6", "formula": "C14H12Co2O7", "g_per_mol": 410.1, "ligands_with_charges_guessed_from_their_bond_lengths": {"C8H12O": "C#CC1(O)CCCCC1, bound by 2 C to 2 metal atoms", "CO": "[C-]#[O+], bound by 1 C"}, "crystal": "The start is a measured structure (Jacob Overgaard et al., 2008, doi:10.1021/ja076152c; COD 4107576). As it's used here, it's in P-1 and is made of molecules, with 4 C14H12Co2O7 in a primitive cell.", "method": "Plane-wave PAW DFT in VASP 6.6.1, at 520 eV, without spin–orbit coupling. rev-vdW-DF2 relaxed the crystal, with its cell and in its starting symmetry unless a mode at Γ proved clearly unstable, and the free molecule. r²SCAN-D4, r²SCAN+rVV10 and, in all but the dearest crystals, PBE0-D4 are single points on those structures. The compound is taken to stay this crystal and to evaporate whole: melting, other crystal forms, the loss of a ligand and decomposition weren't calculated, so a value doesn't show that it can be sublimed. Each molecule is in a cube that keeps it over 9 Å from its images, with a dipole correction. The crystal's k-mesh is 2×2×1 for its energies, in a primitive cell of 9.3×10.3×17.4 Å, and repeats over at least 10.5 Å for its relaxation. PBE0's exact exchange is cut off at 7 Å in both phases. No larger or smaller molecule was tried in the vapour. Its vibrations weren't calculated, so it has no vapour pressure, and the crystal's stability is untested.", "known_errors": ["In a check against measurements, rev-vdW-DF2 met our marks for enthalpies and temperatures, but missed our mark for changes between like compounds. They're mostly halides, carbonyls, cyclopentadienyls and β-diketonates, with no amide or alkoxide. Some vibrations, single points and gases' shapes were redone after its first scores.", "On 69 measured crystals the enthalpy's mean error was 13% in rev-vdW-DF2, 13% in r²SCAN-D4, 19% in r²SCAN+rVV10 and 11% in PBE0-D4, with biases of +8%, +3%, +17% and +3%. Part of that is the measurements', as two of one compound differ by 13% on average, in the 39 that have several. In rev-vdW-DF2 the change between 92 like pairs was off by 14 kJ/mol (81% of its mean size), with the right sign in 40 of the 53 changes of 10 kJ/mol or more.", "On 29, the kelvins at which a measured pressure is reached were off by 8%, 12%, 8% and 12%, in that order of methods, and the pressures by a mean 1.0, 1.6, 1.0 and 1.7 powers of ten. For the 16 metal-organics, hypothetical packings included, log10 of the calculated pressure over the measured one averaged +1.2, +1.9, +0.1 and +2.4, and 9 M(acac)3's entropies of sublimation were 12 to 20% too high, which r²SCAN+rVV10's high enthalpies offset.", "Hypothetical packings were off by 24% in 25 enthalpies and 15% in 6 temperatures, in rev-vdW-DF2. The worst temperature, ZrBr4's, was off by -44%.", "A second DFT program, our DFT code, repeated 44 early crystals' static energies on the same structures. It differed by a mean 1.5% in r²SCAN+rVV10, but was always lower in rev-vdW-DF2: by 4 to 7% for compounds with carbon, and by up to 18% for halides.", "In small crystals, 680 eV (six tested) or finer grids (five) moved the static energies by 0.6% at most. Another 3 Å on the least vacuum and the mesh's least repeat (eleven) moved them by up to 0.3%, or 2% in SbI3. A larger cell for the vibrations moved six crystals' entropies by up to 1.6%, and their lowest optical modes by up to 7%, but in 39 whose first cell had forces of over 0.04 eV/Å it moved the entropy by up to 6%, and in 17 of those a low mode by 10 to 58%. ", "For a random 30 early molecules of over 35 atoms, a longer search of the gas's shapes, from another seed, gained at most 0.6 kJ/mol (0.3% of the static energy). "], "spin": {"net_unpaired_electrons": "0", "about": "The lowest that was found in r²SCAN, for the molecule in its starting shape. It's held in both phases, with the crystal's molecules parallel. The others may differ in a metal's own spin, and so needn't be a ladder of couplings.", "others_in_kJ_per_mol_above_it": {"2": 165, "4": 464, "6": 813, "8": 1182, "10": 1540}}, "sublimation": [{"change": "Co2(C8H12O)(CO)6, crystal → Co2(C8H12O)(CO)6, gas", "static_energy_kJ_per_mol": {"rev-vdW-DF2": 114.3, "r²SCAN-D4": 108.1, "r²SCAN+rVV10": 126.1, "PBE0-D4": 104.7, "range": "21.4 kJ/mol, 19% of their mean size"}, "enthalpy_at_298_K_kJ_per_mol_guessed_as_2RT_less": {"rev-vdW-DF2": 109.4, "r²SCAN-D4": 103.1, "r²SCAN+rVV10": 121.1, "PBE0-D4": 99.8, "range": "21.3 kJ/mol, 20% of their mean size"}}], "parts_of_the_first_static_energy_kJ_per_mol": {"parting_the_rigid_molecules_in_rev-vdW-DF2": 119.8, "their_relaxing_in_the_gas_in_rev-vdW-DF2": -5.5, "the_D4_term_of_r²SCAN-D4": 68.5, "the_D4_term_of_PBE0-D4": 114.7}, "in_rev-vdW-DF2": {"mean_bonds_Å": {"measured": {"Co–C": 1.876, "Co to Co (bridged, and perhaps no bond)": 2.466}, "relaxed_crystal": {"Co–C": 1.856, "Co to Co (bridged, and perhaps no bond)": 2.453}, "gas": {"Co–C": 1.855, "Co to Co (bridged, and perhaps no bond)": 2.463}}, "crystal": {"density_g_per_cm3": 1.759, "short_contacts_between_molecules_Å": {"O···H": 1.79, "C···H": 2.59, "O···O": 2.78, "Co···O": 3.83}, "space_group": "P-1", "hall_symbol": "-P 1", "cell_Å_and_degrees": [9.278, 10.289, 17.354, 73.248, 78.102, 82.8], "fractional_sites": "Co 0.8493 0.0896 0.3502; Co 0.7013 0.1852 0.2423; Co 0.2289 0.5407 0.3744; Co 0.4809 0.6062 0.3123; O 0.6203 0.0929 0.4964; O 0.8911 0.8129 0.3293; O 0.0974 0.1112 0.4246; O 0.7118 0.9551 0.1706; O 0.4166 0.1711 0.3562; O 0.6175 0.4188 0.1139; O 0.0461 0.0871 0.1348; O 0.1375 0.7660 0.4513; O 0.2957 0.2978 0.5062; O 0.9335 0.4786 0.3693; O 0.4556 0.8856 0.3299; O 0.6184 0.4157 0.4441; O 0.7409 0.6253 0.1830; O 0.1928 0.8537 0.2189; C 0.7093 0.0902 0.4395; C 0.8735 0.9211 0.3396; C 0.0010 0.1005 0.3943; C 0.7110 0.0452 0.1982; C 0.5285 0.1761 0.3115; C 0.6537 0.3251 0.1639; C 0.3150 0.3332 0.0698; C 0.1757 0.3413 0.0339; C 0.3255 0.2016 0.1382; C 0.0364 0.3293 0.0999; C 0.1875 0.1889 0.2049; C 0.0452 0.1972 0.1699; C 0.8322 0.2764 0.2825; C 0.9128 0.1990 0.2362; C 0.1744 0.6774 0.4212; C 0.2696 0.3928 0.4548; C 0.0524 0.5032 0.3690; C 0.4670 0.7750 0.3250; C 0.5662 0.4918 0.3920; C 0.6355 0.6192 0.2328; C 0.1974 0.8051 0.0192; C 0.3164 0.8710 0.0415; C 0.0700 0.7691 0.0915; C 0.3738 0.7784 0.1171; C 0.1248 0.6751 0.1671; C 0.2496 0.7335 0.1911; C 0.3587 0.4964 0.2796; C 0.3096 0.6280 0.2583; H 0.0995 0.0050 0.1651; H 0.4141 0.3399 0.0215; H 0.3124 0.4218 0.0945; H 0.1840 0.2580 0.0045; H 0.1658 0.4375 0.9859; H 0.4236 0.1958 0.1660; H 0.3394 0.1133 0.1125; H 0.0198 0.4172 0.1262; H 0.9380 0.3290 0.0735; H 0.1775 0.2719 0.2350; H 0.1954 0.0921 0.2528; H 0.8252 0.3749 0.2946; H 0.1184 0.8229 0.2680; H 0.2467 0.7109 0.0025; H 0.1548 0.8730 0.9658; H 0.2702 0.9695 0.0526; H 0.4105 0.8934 0.9901; H 0.0136 0.8632 0.1051; H 0.9863 0.7184 0.0761; H 0.4315 0.6851 0.1028; H 0.4540 0.8289 0.1356; H 0.1686 0.5762 0.1553; H 0.0330 0.6542 0.2197; H 0.3788 0.4057 0.2579"}, "gas": {"Co2(C8H12O)(CO)6": {"search": "The learned potential OrbMol-v2 relaxed 40 shaken starts, with any groups turned, and no other isomer tried. DFT relaxed the shape that it has in the crystal's start, and the potential's lowest. They ended within 0.3 kJ/mol.", "ligand_atoms_at_bonding_distance": "Co has 5 C (×2)", "dipole_D": 3.12, "structure_Å": "Co -1.438 0.024 -0.555; Co 0.749 1.155 -0.636; O -3.043 2.077 -1.945; O -0.905 -2.150 -2.476; O -3.633 -1.077 1.026; O 2.274 -0.664 -2.401; O -0.006 3.464 -2.313; O 2.892 2.497 0.821; O 1.279 -2.248 0.513; C -2.405 1.269 -1.417; C -1.119 -1.290 -1.730; C -2.751 -0.660 0.401; C 1.672 0.041 -1.712; C 0.282 2.554 -1.658; C 2.053 1.948 0.241; C 1.470 -2.466 4.059; C 2.526 -1.850 3.138; C 0.305 -3.023 3.239; C 1.922 -0.761 2.247; C -0.317 -1.943 2.351; C 0.727 -1.280 1.423; C -0.527 1.046 0.840; C 0.094 -0.140 0.684; H 0.549 -2.618 -0.021; H 1.917 -3.260 4.678; H 1.093 -1.694 4.756; H 2.964 -2.636 2.500; H 3.350 -1.416 3.727; H -0.473 -3.441 3.899; H 0.668 -3.851 2.605; H 1.571 0.083 2.866; H 2.677 -0.372 1.547; H -0.777 -1.156 2.977; H -1.122 -2.369 1.729; H -0.868 1.748 1.596"}}}, "run_times": ["r²SCAN single point on a molecule, to choose its spin, in VASP, 7 runs (35 atoms): 100 to 340 s each on 16 vCPUs (AMD EPYC, Intel Xeon).", "rev-vdW-DF2 relaxation of a crystal and its cell in VASP (140 atoms): 10,851 s on 16 vCPUs (Intel Xeon).", "single points on a crystal, up to r²SCAN+rVV10, in VASP (140 atoms): 1,838 s on 16 vCPUs (AMD EPYC).", "single points on a crystal, up to PBE0, in VASP (140 atoms): 9,684 s on 32 vCPUs (AMD EPYC).", "rev-vdW-DF2 single point on a molecule in its crystal's shape, in VASP, 2 runs (35 atoms): 195 to 264 s each on 16 vCPUs (AMD EPYC).", "a search of a molecule's shapes, with the learned potential OrbMol-v2 (35 atoms): 152 s on 8 vCPUs (AMD EPYC).", "rev-vdW-DF2 relaxation of a molecule in VASP, 2 runs (35 atoms): 2,252 to 3,701 s each on 16 vCPUs (AMD EPYC).", "single points on a molecule, up to r²SCAN+rVV10, in VASP (35 atoms): 529 s on 16 vCPUs (Intel Xeon).", "single points on a molecule, up to PBE0, in VASP (35 atoms): 477 s on 16 vCPUs (AMD EPYC)."]}